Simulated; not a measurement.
{"material": "amorphous Zr₀.₆Al₀.₄O₁.₁N₀.₄₇ on GaN", "family": "amorphous insulators on GaN and silicon carbide", "design": {"channel": "GaN", "host": "Zr", "guest": "Al", "share": 0.4, "nitrogen": 0.3}, "what": "one periodic stack of amorphous Zr₀.₆Al₀.₄O₁.₁N₀.₄₇ and GaN(0001), with two interfaces", "formula": "Al18Ga120Zr27H18N144O54", "method": "Quenched from the melt with the learned potential PET-MAD, and partly relaxed in r²SCAN with the channel's inner planes held. The barriers use this stack's line-up, HSE06 edges for the channel, and dielectric-dependent PBE0 edges for the vibrating glass. The channel is two mirrored halves, whose backs are capped with hydrogen and face each other across a gap.", "check_against_measurements": {"summary": "Barriers for holes were compared with 18 photoemission values from three groups, mostly of simple oxides on GaN. A change of insulator within one group's values was 0.63 eV off, against 1.03 eV for predicting no change, but among the metal oxides alone it was hardly better than predicting no change. Barriers for electrons failed the same check (1.6 eV off, no better than no change), and oxynitrides, the interface's own dipole and the other properties are unchecked.", "properties": {"barrier for holes": {"bar": "missed, with an error in a change of 0.63 eV, where 0.5 was allowed and predicting no change gives 1.03", "least_change_taken_as_resolved": "0.65 eV"}}, "failed": {"barrier for electrons": "an error in a change of 1.63 eV, against a bar of 0.50 and 1.60 for predicting no change"}}, "known_limit": "Against 12 measured cases on GaN and SiC, ten of this method's conduction edges were within about 0.8 eV, as often high as low. MgO's was about 3 eV too low, and that of an oxide of Al and Ti 1.5 eV too high. So a change in the barrier for electrons between insulators was no better than predicting none.", "caveats": ["By our own rule, a cell is partly crystallised if its cations' strongest Bragg peak is over half a perfect crystal's. Glassy ones have 0.15 to 0.4 of it, and some lie between.", "The hybrid's gaps of these glasses can miss those of real films by about 2 eV either way. Silica's is 9.9 eV against a measured 8.9 (Afanas'ev and Stesmans, 2000), and MgO's barriers on GaN are 2.3 eV for holes and 0.1 for electrons, against a measured 1.2 and 2.8 (Supardan and colleagues, 2019)."], "against_photoemission": "This very pair wasn't compared. In the check's ZrO₂ on GaN, the insulator's conduction edge over the channel's valence edge is 0.32 eV below one group's measured value, and the barrier for holes is 0.75 eV above one group's measured value. Nitrogen moves the valence edge, and this design may miss by another amount.", "quench_ps": 13.8, "partly_crystallised": false, "strongest_bragg_peak_of_the_cations": 0.311, "barriers_ev": {"electrons": 0.858, "holes": 0.057}, "r2scan_gap_at_one_k_point_ev": 1.971, "largest_force_left_ev_angstrom": 0.126, "structure_from_learned_potential": {"lattice_angstrom": [[9.567, 5.524, 0.0], [-9.567, 5.524, 0.0], [0.0, 0.0, 44.928]], "sites_fractional": [["Ga", 0.0025, 0.5017, 0.6267], ["Ga", 0.1719, 0.8354, 0.6224], ["Ga", 0.0, 0.0073, 0.6253], ["Ga", 0.1646, 0.3358, 0.6269], ["Ga", 0.3335, 0.6665, 0.6259], ["Ga", 0.3334, 0.1685, 0.6259], ["Ga", 0.4979, 0.4967, 0.6273], ["Ga", 0.6723, 0.8406, 0.6221], ["Ga", 0.5001, 0.0034, 0.6239], ["Ga", 0.6647, 0.3351, 0.6215], ["Ga", 0.8397, 0.676, 0.6211], ["Ga", 0.8347, 0.1711, 0.6249], ["N", 0.1674, 0.6659, 0.6104], ["N", 0.3351, 0.0037, 0.6096], ["N", 0.1677, 0.1721, 0.6112], ["N", 0.3336, 0.4997, 0.6118], ["N", 0.4996, 0.8343, 0.6104], ["N", 0.4973, 0.3347, 0.6098], ["N", 0.665, 0.6664, 0.6116], ["N", 0.837, 0.0075, 0.6089], ["N", 0.6681, 0.1685, 0.6103], ["N", 0.8373, 0.5046, 0.6099], ["N", 0.0066, 0.8429, 0.6093], ["N", 0.0009, 0.337, 0.6108], ["Ga", 0.1665, 0.6658, 0.5669], ["Ga", 0.3338, 0.0011, 0.5665], ["Ga", 0.167, 0.1678, 0.5675], ["Ga", 0.3331, 0.4994, 0.5677], ["Ga", 0.4991, 0.833, 0.5668], ["Ga", 0.4987, 0.3336, 0.5667], ["Ga", 0.6651, 0.6655, 0.5669], ["Ga", 0.8347, 0.0016, 0.5662], ["Ga", 0.6672, 0.1664, 0.5665], ["Ga", 0.835, 0.5005, 0.5665], ["Ga", 0.0016, 0.8357, 0.5661], ["Ga", 0.0007, 0.334, 0.5672], ["N", 0.0, 0.5, 0.5525], ["N", 0.1667, 0.8333, 0.5525], ["N", 0.0, 0.0, 0.5525], ["N", 0.1667, 0.3333, 0.5525], ["N", 0.3333, 0.6667, 0.5525], ["N", 0.3333, 0.1667, 0.5525], ["N", 0.5, 0.5, 0.5525], ["N", 0.6667, 0.8333, 0.5525], ["N", 0.5, 0.0, 0.5525], ["N", 0.6667, 0.3333, 0.5525], ["N", 0.8333, 0.6667, 0.5525], ["N", 0.8333, 0.1667, 0.5525], ["Ga", 0.0, 0.5, 0.5089], ["Ga", 0.1667, 0.8333, 0.5089], ["Ga", 0.0, 0.0, 0.5089], ["Ga", 0.1667, 0.3333, 0.5089], ["Ga", 0.3333, 0.6667, 0.5089], ["Ga", 0.3333, 0.1667, 0.5089], ["Ga", 0.5, 0.5, 0.5089], ["Ga", 0.6667, 0.8333, 0.5089], ["Ga", 0.5, 0.0, 0.5089], ["Ga", 0.6667, 0.3333, 0.5089], ["Ga", 0.8333, 0.6667, 0.5089], ["Ga", 0.8333, 0.1667, 0.5089], ["N", 0.1667, 0.6667, 0.4946], ["N", 0.3333, 1.0, 0.4946], ["N", 0.1667, 0.1667, 0.4946], ["N", 0.3333, 0.5, 0.4946], ["N", 0.5, 0.8333, 0.4946], ["N", 0.5, 0.3333, 0.4946], ["N", 0.6667, 0.6667, 0.4946], ["N", 0.8333, 1.0, 0.4946], ["N", 0.6667, 0.1667, 0.4946], ["N", 0.8333, 0.5, 0.4946], ["N", 0.0, 0.8333, 0.4946], ["N", 1.0, 0.3333, 0.4946], ["Ga", 0.1667, 0.6667, 0.4511], ["Ga", 0.3333, 1.0, 0.4511], ["Ga", 0.1667, 0.1667, 0.4511], ["Ga", 0.3333, 0.5, 0.4511], ["Ga", 0.5, 0.8333, 0.4511], ["Ga", 0.5, 0.3333, 0.4511], ["Ga", 0.6667, 0.6667, 0.4511], ["Ga", 0.8333, 1.0, 0.4511], ["Ga", 0.6667, 0.1667, 0.4511], ["Ga", 0.8333, 0.5, 0.4511], ["Ga", 0.0, 0.8333, 0.4511], ["Ga", 1.0, 0.3333, 0.4511], ["N", 0.0, 0.5, 0.4368], ["N", 0.1667, 0.8333, 0.4368], ["N", 0.0, 0.0, 0.4368], ["N", 0.1667, 0.3333, 0.4368], ["N", 0.3333, 0.6667, 0.4368], ["N", 0.3333, 0.1667, 0.4368], ["N", 0.5, 0.5, 0.4368], ["N", 0.6667, 0.8333, 0.4368], ["N", 0.5, 0.0, 0.4368], ["N", 0.6667, 0.3333, 0.4368], ["N", 0.8333, 0.6667, 0.4368], ["N", 0.8333, 0.1667, 0.4368], ["Ga", 0.0, 0.5, 0.3933], ["Ga", 0.1667, 0.8333, 0.3933], ["Ga", 0.0, 0.0, 0.3933], ["Ga", 0.1667, 0.3333, 0.3933], ["Ga", 0.3333, 0.6667, 0.3933], ["Ga", 0.3333, 0.1667, 0.3933], ["Ga", 0.5, 0.5, 0.3933], ["Ga", 0.6667, 0.8333, 0.3933], ["Ga", 0.5, 0.0, 0.3933], ["Ga", 0.6667, 0.3333, 0.3933], ["Ga", 0.8333, 0.6667, 0.3933], ["Ga", 0.8333, 0.1667, 0.3933], ["N", 0.1667, 0.6667, 0.379], ["N", 0.3333, 1.0, 0.379], ["N", 0.1667, 0.1667, 0.379], ["N", 0.3333, 0.5, 0.379], ["N", 0.5, 0.8333, 0.379], ["N", 0.5, 0.3333, 0.379], ["N", 0.6667, 0.6667, 0.379], ["N", 0.8333, 1.0, 0.379], ["N", 0.6667, 0.1667, 0.379], ["N", 0.8333, 0.5, 0.379], ["N", 0.0, 0.8333, 0.379], ["N", 1.0, 0.3333, 0.379], ["H", 0.3333, 1.0, 0.3563], ["H", 0.1667, 0.1667, 0.3563], ["H", 0.3333, 0.5, 0.3563], ["H", 0.5, 0.8333, 0.3563], ["H", 0.6667, 0.6667, 0.3563], ["H", 0.6667, 0.1667, 0.3563], ["H", 0.8333, 0.5, 0.3563], ["H", 0.0, 0.8333, 0.3563], ["H", 1.0, 0.3333, 0.3563], ["Ga", 0.0008, 0.4982, 0.9996], ["Ga", 0.1615, 0.8346, 0.997], ["Ga", 0.9942, 0.9946, 0.9989], ["Ga", 0.1677, 0.3325, 0.0026], ["Ga", 0.3327, 0.6689, 0.0006], ["Ga", 0.3299, 0.1664, 0.9982], ["Ga", 0.4994, 0.4972, 0.0007], ["Ga", 0.6643, 0.8263, 0.0014], ["Ga", 0.4941, 0.996, 0.9997], ["Ga", 0.6667, 0.3334, 0.0009], ["Ga", 0.8289, 0.6591, 0.001], ["Ga", 0.8336, 0.1656, 0.0022], ["N", 0.1648, 0.669, 0.0134], ["N", 0.3283, 0.9991, 0.0131], ["N", 0.1626, 0.1612, 0.0136], ["N", 0.3339, 0.5018, 0.0142], ["N", 0.4989, 0.8331, 0.015], ["N", 0.4967, 0.3282, 0.0139], ["N", 0.6657, 0.6607, 0.0156], ["N", 0.8315, 0.9976, 0.0145], ["N", 0.6636, 0.1634, 0.0139], ["N", 0.8345, 0.4971, 0.0149], ["N", 0.9953, 0.8295, 0.0136], ["N", 0.0004, 0.3331, 0.0153], ["Ga", 0.1664, 0.6676, 0.0572], ["Ga", 0.3323, 0.9997, 0.057], ["Ga", 0.1662, 0.165, 0.0576], ["Ga", 0.3341, 0.5011, 0.058], ["Ga", 0.5, 0.8337, 0.0581], ["Ga", 0.4992, 0.3321, 0.0576], ["Ga", 0.6669, 0.6659, 0.0584], ["Ga", 0.8336, 0.9995, 0.058], ["Ga", 0.6659, 0.1659, 0.0578], ["Ga", 0.8339, 0.4998, 0.0581], ["Ga", 0.0, 0.833, 0.0573], ["Ga", 0.0, 0.3339, 0.0584], ["N", 0.0, 0.5, 0.0721], ["N", 0.1667, 0.8333, 0.0721], ["N", 0.0, 0.0, 0.0721], ["N", 0.1667, 0.3333, 0.0721], ["N", 0.3333, 0.6667, 0.0721], ["N", 0.3333, 0.1667, 0.0721], ["N", 0.5, 0.5, 0.0721], ["N", 0.6667, 0.8333, 0.0721], ["N", 0.5, 0.0, 0.0721], ["N", 0.6667, 0.3333, 0.0721], ["N", 0.8333, 0.6667, 0.0721], ["N", 0.8333, 0.1667, 0.0721], ["Ga", 0.0, 0.5, 0.1156], ["Ga", 0.1667, 0.8333, 0.1156], ["Ga", 0.0, 0.0, 0.1156], ["Ga", 0.1667, 0.3333, 0.1156], ["Ga", 0.3333, 0.6667, 0.1156], ["Ga", 0.3333, 0.1667, 0.1156], ["Ga", 0.5, 0.5, 0.1156], ["Ga", 0.6667, 0.8333, 0.1156], ["Ga", 0.5, 0.0, 0.1156], ["Ga", 0.6667, 0.3333, 0.1156], ["Ga", 0.8333, 0.6667, 0.1156], ["Ga", 0.8333, 0.1667, 0.1156], ["N", 0.1667, 0.6667, 0.1299], ["N", 0.3333, 1.0, 0.1299], ["N", 0.1667, 0.1667, 0.1299], ["N", 0.3333, 0.5, 0.1299], ["N", 0.5, 0.8333, 0.1299], ["N", 0.5, 0.3333, 0.1299], ["N", 0.6667, 0.6667, 0.1299], ["N", 0.8333, 1.0, 0.1299], ["N", 0.6667, 0.1667, 0.1299], ["N", 0.8333, 0.5, 0.1299], ["N", 0.0, 0.8333, 0.1299], ["N", 1.0, 0.3333, 0.1299], ["Ga", 0.1667, 0.6667, 0.1734], ["Ga", 0.3333, 1.0, 0.1734], ["Ga", 0.1667, 0.1667, 0.1734], ["Ga", 0.3333, 0.5, 0.1734], ["Ga", 0.5, 0.8333, 0.1734], ["Ga", 0.5, 0.3333, 0.1734], ["Ga", 0.6667, 0.6667, 0.1734], ["Ga", 0.8333, 1.0, 0.1734], ["Ga", 0.6667, 0.1667, 0.1734], ["Ga", 0.8333, 0.5, 0.1734], ["Ga", 0.0, 0.8333, 0.1734], ["Ga", 1.0, 0.3333, 0.1734], ["N", 0.0, 0.5, 0.1877], ["N", 0.1667, 0.8333, 0.1877], ["N", 0.0, 0.0, 0.1877], ["N", 0.1667, 0.3333, 0.1877], ["N", 0.3333, 0.6667, 0.1877], ["N", 0.3333, 0.1667, 0.1877], ["N", 0.5, 0.5, 0.1877], ["N", 0.6667, 0.8333, 0.1877], ["N", 0.5, 0.0, 0.1877], ["N", 0.6667, 0.3333, 0.1877], ["N", 0.8333, 0.6667, 0.1877], ["N", 0.8333, 0.1667, 0.1877], ["Ga", 0.0, 0.5, 0.2312], ["Ga", 0.1667, 0.8333, 0.2312], ["Ga", 0.0, 0.0, 0.2312], ["Ga", 0.1667, 0.3333, 0.2312], ["Ga", 0.3333, 0.6667, 0.2312], ["Ga", 0.3333, 0.1667, 0.2312], ["Ga", 0.5, 0.5, 0.2312], ["Ga", 0.6667, 0.8333, 0.2312], ["Ga", 0.5, 0.0, 0.2312], ["Ga", 0.6667, 0.3333, 0.2312], ["Ga", 0.8333, 0.6667, 0.2312], ["Ga", 0.8333, 0.1667, 0.2312], ["N", 0.1667, 0.6667, 0.2455], ["N", 0.3333, 1.0, 0.2455], ["N", 0.1667, 0.1667, 0.2455], ["N", 0.3333, 0.5, 0.2455], ["N", 0.5, 0.8333, 0.2455], ["N", 0.5, 0.3333, 0.2455], ["N", 0.6667, 0.6667, 0.2455], ["N", 0.8333, 1.0, 0.2455], ["N", 0.6667, 0.1667, 0.2455], ["N", 0.8333, 0.5, 0.2455], ["N", 0.0, 0.8333, 0.2455], ["N", 1.0, 0.3333, 0.2455], ["H", 0.3333, 1.0, 0.2682], ["H", 0.1667, 0.1667, 0.2682], ["H", 0.3333, 0.5, 0.2682], ["H", 0.5, 0.8333, 0.2682], ["H", 0.6667, 0.6667, 0.2682], ["H", 0.6667, 0.1667, 0.2682], ["H", 0.8333, 0.5, 0.2682], ["H", 0.0, 0.8333, 0.2682], ["H", 1.0, 0.3333, 0.2682], ["N", 0.9888, 0.9963, 0.6679], ["O", 0.338, 0.1728, 0.7225], ["O", 0.367, 0.4321, 0.9047], ["N", 0.8361, 0.7625, 0.7559], ["O", 0.8515, 0.1794, 0.9601], ["O", 0.6114, 0.9604, 0.8278], ["Al", 0.022, 0.8525, 0.6765], ["O", 0.9714, 0.6508, 0.9125], ["O", 0.5055, 0.4353, 0.7392], ["O", 0.9618, 0.9605, 0.9573], ["Al", 0.9858, 0.6473, 0.872], ["N", 0.5365, 0.1295, 0.9007], ["Zr", 0.3622, 0.5849, 0.879], ["O", 0.5088, 0.3039, 0.8451], ["O", 0.7538, 0.4117, 0.7619], ["Al", 0.691, 0.9542, 0.7538], ["Al", 0.8445, 0.0253, 0.6852], ["O", 0.696, 0.8833, 0.6622], ["Al", 0.5148, 0.8324, 0.9439], ["Zr", 0.5321, 0.7598, 0.8156], ["Zr", 0.7445, 0.7272, 0.8632], ["O", 0.252, 0.3354, 0.7205], ["O", 0.889, 0.4762, 0.8556], ["O", 0.9801, 0.1598, 0.7134], ["Zr", 0.189, 0.3383, 0.8166], ["N", 0.9862, 0.4917, 0.6703], ["O", 0.1447, 0.3336, 0.6696], ["N", 0.2279, 0.5793, 0.7292], ["O", 0.5864, 0.7818, 0.7706], ["Zr", 0.826, 0.454, 0.8047], ["O", 0.9635, 0.7964, 0.8631], ["Zr", 0.6097, 0.6184, 0.93], ["N", 0.3356, 0.1656, 0.6678], ["N", 0.0057, 0.4877, 0.9566], ["O", 0.0166, 0.6702, 0.7249], ["N", 0.7684, 0.1855, 0.8655], ["Zr", 0.6279, 0.9825, 0.8761], ["O", 0.991, 0.2275, 0.8361], ["Al", 0.8037, 0.9324, 0.9383], ["Al", 0.9603, 0.7961, 0.9388], ["N", 0.145, 0.8418, 0.9539], ["O", 0.7132, 0.9635, 0.7145], ["N", 0.4872, 0.9935, 0.9565], ["Al", 0.8281, 0.5175, 0.6743], ["O", 0.8806, 0.6909, 0.6624], ["Zr", 0.3482, 0.5192, 0.6975], ["O", 0.9992, 0.765, 0.7988], ["N", 0.5164, 0.6055, 0.8479], ["N", 0.7101, 0.248, 0.807], ["Zr", 0.9935, 0.3437, 0.8741], ["Zr", 0.7954, 0.1256, 0.8159], ["O", 0.273, 0.8473, 0.9033], ["Al", 0.9809, 0.3228, 0.6887], ["Zr", 0.6715, 0.299, 0.8731], ["Zr", 0.3224, 0.2768, 0.76], ["O", 0.8256, 0.8074, 0.9158], ["O", 0.6974, 0.3439, 0.9598], ["Al", 0.8493, 0.492, 0.9395], ["N", 0.5165, 0.6906, 0.7154], ["Al", 0.8675, 0.4985, 0.7322], ["O", 0.5489, 0.9889, 0.759], ["N", 0.739, 0.5171, 0.7089], ["Al", 0.8217, 0.7305, 0.7967], ["Zr", 0.166, 0.6659, 0.6951], ["O", 0.1585, 0.3275, 0.9614], ["Al", 0.5366, 0.4652, 0.8276], ["Zr", 0.6616, 0.6369, 0.7329], ["Zr", 0.1688, 0.1574, 0.6954], ["Zr", 0.3649, 0.0295, 0.6961], ["Zr", 0.2254, 0.2621, 0.9244], ["N", 0.334, 0.6862, 0.7981], ["O", 0.5001, 0.7165, 0.9123], ["O", 0.4262, 0.7966, 0.8628], ["Zr", 0.3298, 0.0153, 0.931], ["O", 0.1685, 0.8325, 0.6648], ["O", 0.1959, 0.4567, 0.8511], ["N", 0.3335, 0.6633, 0.6683], ["N", 0.2963, 0.9893, 0.8446], ["Zr", 0.0638, 0.8573, 0.753], ["O", 0.9487, 0.3872, 0.7263], ["Al", 0.3776, 0.1591, 0.8234], ["O", 0.8093, 0.3616, 0.9104], ["O", 0.112, 0.0743, 0.7573], ["Zr", 0.3803, 0.7664, 0.7546], ["O", 0.2097, 0.1664, 0.8304], ["O", 0.8274, 0.6356, 0.9581], ["O", 0.8516, 0.1763, 0.6669], ["O", 0.1636, 0.5526, 0.8993], ["O", 0.3916, 0.404, 0.8018], ["O", 0.4786, 0.4733, 0.6697], ["O", 0.2052, 0.0839, 0.9005], ["O", 0.6772, 0.5544, 0.8933], ["Zr", 0.5341, 0.3451, 0.6976], ["O", 0.673, 0.3689, 0.6616], ["Al", 0.2978, 0.8453, 0.8645], ["O", 0.3401, 0.7022, 0.9587], ["Zr", 0.589, 0.1904, 0.765], ["N", 0.6518, 0.8044, 0.9604], ["O", 0.505, 0.4844, 0.9603], ["O", 0.5606, 0.1865, 0.716], ["O", 0.1413, 0.7043, 0.8512], ["N", 0.4206, 0.1803, 0.7836], ["Zr", 0.6682, 0.1661, 0.9366], ["Al", 0.0085, 0.3225, 0.9448], ["Al", 0.0915, 0.4506, 0.7544], ["O", 0.7489, 0.9037, 0.8719], ["O", 0.6906, 0.9933, 0.9213], ["O", 0.4914, 0.9985, 0.6652], ["O", 0.761, 0.8167, 0.8199], ["N", 0.2323, 0.834, 0.766], ["N", 0.722, 0.5582, 0.8169], ["Al", 0.0007, 0.1502, 0.7545], ["O", 0.1262, 0.9413, 0.7089], ["N", 0.129, 0.3217, 0.773], ["Zr", 0.1635, 0.7163, 0.8028], ["O", 0.0265, 0.5179, 0.7846], ["Zr", 0.1669, 0.6676, 0.9339], ["Zr", 0.1347, 0.0025, 0.8595], ["Zr", 0.5264, 0.8438, 0.687], ["N", 0.8391, 0.0789, 0.7747], ["N", 0.0415, 0.2582, 0.9086], ["O", 0.3129, 0.1673, 0.9555], ["O", 0.358, 0.8493, 0.7114]]}, "structure_after_r2scan": {"lattice_angstrom": [[9.567, 5.524, 0.0], [-9.567, 5.524, 0.0], [0.0, 0.0, 44.928]], "sites_fractional": [["Ga", 0.003, 0.5016, 0.6269], ["Ga", 0.1725, 0.8355, 0.6227], ["Ga", 0.0003, 0.0072, 0.6255], ["Ga", 0.1653, 0.3362, 0.627], ["Ga", 0.3344, 0.6669, 0.6262], ["Ga", 0.3336, 0.1682, 0.626], ["Ga", 0.4978, 0.4959, 0.6272], ["Ga", 0.6728, 0.8415, 0.622], ["Ga", 0.5007, 0.0033, 0.6239], ["Ga", 0.6657, 0.336, 0.6219], ["Ga", 0.8402, 0.6759, 0.6214], ["Ga", 0.8354, 0.1712, 0.625], ["N", 0.1681, 0.6663, 0.6106], ["N", 0.3355, 0.0034, 0.6096], ["N", 0.168, 0.1723, 0.6113], ["N", 0.3342, 0.5, 0.6117], ["N", 0.5002, 0.8346, 0.6103], ["N", 0.4984, 0.3347, 0.6098], ["N", 0.6658, 0.667, 0.6117], ["N", 0.838, 0.0081, 0.6088], ["N", 0.6689, 0.1694, 0.6105], ["N", 0.8379, 0.505, 0.61], ["N", 0.007, 0.8429, 0.6095], ["N", 0.0017, 0.3371, 0.6108], ["Ga", 0.1667, 0.6658, 0.5671], ["Ga", 0.3338, 0.0011, 0.5666], ["Ga", 0.1669, 0.1679, 0.5677], ["Ga", 0.3331, 0.4995, 0.5678], ["Ga", 0.4989, 0.833, 0.5669], ["Ga", 0.4988, 0.3334, 0.5668], ["Ga", 0.6652, 0.6655, 0.5671], ["Ga", 0.835, 0.0019, 0.5662], ["Ga", 0.6673, 0.1665, 0.5667], ["Ga", 0.835, 0.5005, 0.5666], ["Ga", 0.0018, 0.8358, 0.5663], ["Ga", 0.0008, 0.3341, 0.5674], ["N", 0.0, 0.5, 0.5525], ["N", 0.1667, 0.8333, 0.5525], ["N", 0.0, 0.0, 0.5525], ["N", 0.1667, 0.3333, 0.5525], ["N", 0.3333, 0.6667, 0.5525], ["N", 0.3333, 0.1667, 0.5525], ["N", 0.5, 0.5, 0.5525], ["N", 0.6667, 0.8333, 0.5525], ["N", 0.5, 0.0, 0.5525], ["N", 0.6667, 0.3333, 0.5525], ["N", 0.8333, 0.6667, 0.5525], ["N", 0.8333, 0.1667, 0.5525], ["Ga", 0.0, 0.5, 0.5089], ["Ga", 0.1667, 0.8333, 0.5089], ["Ga", 0.0, 0.0, 0.5089], ["Ga", 0.1667, 0.3333, 0.5089], ["Ga", 0.3333, 0.6667, 0.5089], ["Ga", 0.3333, 0.1667, 0.5089], ["Ga", 0.5, 0.5, 0.5089], ["Ga", 0.6667, 0.8333, 0.5089], ["Ga", 0.5, 0.0, 0.5089], ["Ga", 0.6667, 0.3333, 0.5089], ["Ga", 0.8333, 0.6667, 0.5089], ["Ga", 0.8333, 0.1667, 0.5089], ["N", 0.1667, 0.6667, 0.4946], ["N", 0.3333, 1.0, 0.4946], ["N", 0.1667, 0.1667, 0.4946], ["N", 0.3333, 0.5, 0.4946], ["N", 0.5, 0.8333, 0.4946], ["N", 0.5, 0.3333, 0.4946], ["N", 0.6667, 0.6667, 0.4946], ["N", 0.8333, 1.0, 0.4946], ["N", 0.6667, 0.1667, 0.4946], ["N", 0.8333, 0.5, 0.4946], ["N", 0.0, 0.8333, 0.4946], ["N", 1.0, 0.3333, 0.4946], ["Ga", 0.1667, 0.6667, 0.4511], ["Ga", 0.3333, 1.0, 0.4511], ["Ga", 0.1667, 0.1667, 0.4511], ["Ga", 0.3333, 0.5, 0.4511], ["Ga", 0.5, 0.8333, 0.4511], ["Ga", 0.5, 0.3333, 0.4511], ["Ga", 0.6667, 0.6667, 0.4511], ["Ga", 0.8333, 1.0, 0.4511], ["Ga", 0.6667, 0.1667, 0.4511], ["Ga", 0.8333, 0.5, 0.4511], ["Ga", 0.0, 0.8333, 0.4511], ["Ga", 1.0, 0.3333, 0.4511], ["N", 0.0, 0.5, 0.4368], ["N", 0.1667, 0.8333, 0.4368], ["N", 0.0, 0.0, 0.4368], ["N", 0.1667, 0.3333, 0.4368], ["N", 0.3333, 0.6667, 0.4368], ["N", 0.3333, 0.1667, 0.4368], ["N", 0.5, 0.5, 0.4368], ["N", 0.6667, 0.8333, 0.4368], ["N", 0.5, 0.0, 0.4368], ["N", 0.6667, 0.3333, 0.4368], ["N", 0.8333, 0.6667, 0.4368], ["N", 0.8333, 0.1667, 0.4368], ["Ga", 0.0, 0.5, 0.3933], ["Ga", 0.1667, 0.8333, 0.3933], ["Ga", 0.0, 0.0, 0.3933], ["Ga", 0.1667, 0.3333, 0.3933], ["Ga", 0.3333, 0.6667, 0.3933], ["Ga", 0.3333, 0.1667, 0.3933], ["Ga", 0.5, 0.5, 0.3933], ["Ga", 0.6667, 0.8333, 0.3933], ["Ga", 0.5, 0.0, 0.3933], ["Ga", 0.6667, 0.3333, 0.3933], ["Ga", 0.8333, 0.6667, 0.3933], ["Ga", 0.8333, 0.1667, 0.3933], ["N", 0.1667, 0.6667, 0.379], ["N", 0.3333, 1.0, 0.379], ["N", 0.1667, 0.1667, 0.379], ["N", 0.3333, 0.5, 0.379], ["N", 0.5, 0.8333, 0.379], ["N", 0.5, 0.3333, 0.379], ["N", 0.6667, 0.6667, 0.379], ["N", 0.8333, 1.0, 0.379], ["N", 0.6667, 0.1667, 0.379], ["N", 0.8333, 0.5, 0.379], ["N", 0.0, 0.8333, 0.379], ["N", 1.0, 0.3333, 0.379], ["H", 0.3333, 1.0, 0.3563], ["H", 0.1667, 0.1667, 0.3563], ["H", 0.3333, 0.5, 0.3563], ["H", 0.5, 0.8333, 0.3563], ["H", 0.6667, 0.6667, 0.3563], ["H", 0.6667, 0.1667, 0.3563], ["H", 0.8333, 0.5, 0.3563], ["H", 0.0, 0.8333, 0.3563], ["H", 1.0, 0.3333, 0.3563], ["Ga", 0.0004, 0.4962, 0.9994], ["Ga", 0.1613, 0.8333, 0.9965], ["Ga", 0.9949, 0.995, 0.9988], ["Ga", 0.1672, 0.3304, 0.0015], ["Ga", 0.3328, 0.6683, 0.0005], ["Ga", 0.3289, 0.1644, 0.9973], ["Ga", 0.4987, 0.4957, 0.0006], ["Ga", 0.6648, 0.8265, 0.0015], ["Ga", 0.4938, 0.9953, 0.9992], ["Ga", 0.6662, 0.332, 0.0009], ["Ga", 0.8289, 0.6588, 0.0011], ["Ga", 0.8326, 0.1637, 0.0021], ["N", 0.1646, 0.6676, 0.0133], ["N", 0.328, 0.9983, 0.0129], ["N", 0.1635, 0.1608, 0.0135], ["N", 0.3328, 0.5003, 0.0139], ["N", 0.4988, 0.8325, 0.0149], ["N", 0.4959, 0.3265, 0.0137], ["N", 0.6653, 0.6598, 0.0155], ["N", 0.8322, 0.9972, 0.0148], ["N", 0.6635, 0.1625, 0.014], ["N", 0.8343, 0.4966, 0.0148], ["N", 0.9953, 0.8292, 0.0135], ["N", 0.0003, 0.3312, 0.0151], ["Ga", 0.1663, 0.6675, 0.057], ["Ga", 0.3322, 0.9998, 0.0567], ["Ga", 0.1665, 0.1652, 0.0573], ["Ga", 0.3336, 0.5007, 0.0577], ["Ga", 0.4999, 0.8338, 0.0579], ["Ga", 0.4989, 0.3317, 0.0574], ["Ga", 0.6668, 0.6658, 0.0583], ["Ga", 0.8338, 0.9996, 0.058], ["Ga", 0.6657, 0.1657, 0.0577], ["Ga", 0.8339, 0.4998, 0.058], ["Ga", 1.0, 0.833, 0.0572], ["Ga", 0.0002, 0.3337, 0.0582], ["N", 0.0, 0.5, 0.0721], ["N", 0.1667, 0.8333, 0.0721], ["N", 0.0, 0.0, 0.0721], ["N", 0.1667, 0.3333, 0.0721], ["N", 0.3333, 0.6667, 0.0721], ["N", 0.3333, 0.1667, 0.0721], ["N", 0.5, 0.5, 0.0721], ["N", 0.6667, 0.8333, 0.0721], ["N", 0.5, 0.0, 0.0721], ["N", 0.6667, 0.3333, 0.0721], ["N", 0.8333, 0.6667, 0.0721], ["N", 0.8333, 0.1667, 0.0721], ["Ga", 0.0, 0.5, 0.1156], ["Ga", 0.1667, 0.8333, 0.1156], ["Ga", 0.0, 0.0, 0.1156], ["Ga", 0.1667, 0.3333, 0.1156], ["Ga", 0.3333, 0.6667, 0.1156], ["Ga", 0.3333, 0.1667, 0.1156], ["Ga", 0.5, 0.5, 0.1156], ["Ga", 0.6667, 0.8333, 0.1156], ["Ga", 0.5, 0.0, 0.1156], ["Ga", 0.6667, 0.3333, 0.1156], ["Ga", 0.8333, 0.6667, 0.1156], ["Ga", 0.8333, 0.1667, 0.1156], ["N", 0.1667, 0.6667, 0.1299], ["N", 0.3333, 1.0, 0.1299], ["N", 0.1667, 0.1667, 0.1299], ["N", 0.3333, 0.5, 0.1299], ["N", 0.5, 0.8333, 0.1299], ["N", 0.5, 0.3333, 0.1299], ["N", 0.6667, 0.6667, 0.1299], ["N", 0.8333, 1.0, 0.1299], ["N", 0.6667, 0.1667, 0.1299], ["N", 0.8333, 0.5, 0.1299], ["N", 0.0, 0.8333, 0.1299], ["N", 1.0, 0.3333, 0.1299], ["Ga", 0.1667, 0.6667, 0.1734], ["Ga", 0.3333, 1.0, 0.1734], ["Ga", 0.1667, 0.1667, 0.1734], ["Ga", 0.3333, 0.5, 0.1734], ["Ga", 0.5, 0.8333, 0.1734], ["Ga", 0.5, 0.3333, 0.1734], ["Ga", 0.6667, 0.6667, 0.1734], ["Ga", 0.8333, 1.0, 0.1734], ["Ga", 0.6667, 0.1667, 0.1734], ["Ga", 0.8333, 0.5, 0.1734], ["Ga", 0.0, 0.8333, 0.1734], ["Ga", 1.0, 0.3333, 0.1734], ["N", 0.0, 0.5, 0.1877], ["N", 0.1667, 0.8333, 0.1877], ["N", 0.0, 0.0, 0.1877], ["N", 0.1667, 0.3333, 0.1877], ["N", 0.3333, 0.6667, 0.1877], ["N", 0.3333, 0.1667, 0.1877], ["N", 0.5, 0.5, 0.1877], ["N", 0.6667, 0.8333, 0.1877], ["N", 0.5, 0.0, 0.1877], ["N", 0.6667, 0.3333, 0.1877], ["N", 0.8333, 0.6667, 0.1877], ["N", 0.8333, 0.1667, 0.1877], ["Ga", 0.0, 0.5, 0.2312], ["Ga", 0.1667, 0.8333, 0.2312], ["Ga", 0.0, 0.0, 0.2312], ["Ga", 0.1667, 0.3333, 0.2312], ["Ga", 0.3333, 0.6667, 0.2312], ["Ga", 0.3333, 0.1667, 0.2312], ["Ga", 0.5, 0.5, 0.2312], ["Ga", 0.6667, 0.8333, 0.2312], ["Ga", 0.5, 0.0, 0.2312], ["Ga", 0.6667, 0.3333, 0.2312], ["Ga", 0.8333, 0.6667, 0.2312], ["Ga", 0.8333, 0.1667, 0.2312], ["N", 0.1667, 0.6667, 0.2455], ["N", 0.3333, 1.0, 0.2455], ["N", 0.1667, 0.1667, 0.2455], ["N", 0.3333, 0.5, 0.2455], ["N", 0.5, 0.8333, 0.2455], ["N", 0.5, 0.3333, 0.2455], ["N", 0.6667, 0.6667, 0.2455], ["N", 0.8333, 1.0, 0.2455], ["N", 0.6667, 0.1667, 0.2455], ["N", 0.8333, 0.5, 0.2455], ["N", 0.0, 0.8333, 0.2455], ["N", 1.0, 0.3333, 0.2455], ["H", 0.3333, 1.0, 0.2682], ["H", 0.1667, 0.1667, 0.2682], ["H", 0.3333, 0.5, 0.2682], ["H", 0.5, 0.8333, 0.2682], ["H", 0.6667, 0.6667, 0.2682], ["H", 0.6667, 0.1667, 0.2682], ["H", 0.8333, 0.5, 0.2682], ["H", 0.0, 0.8333, 0.2682], ["H", 1.0, 0.3333, 0.2682], ["N", 0.9899, 0.9971, 0.6682], ["O", 0.342, 0.1743, 0.7222], ["O", 0.3404, 0.3986, 0.9017], ["N", 0.8446, 0.7562, 0.7575], ["O", 0.847, 0.1705, 0.96], ["O", 0.6076, 0.9576, 0.8272], ["Al", 0.0238, 0.8532, 0.6772], ["O", 0.9695, 0.6441, 0.9128], ["O", 0.5096, 0.4324, 0.7402], ["O", 0.9667, 0.9648, 0.9572], ["Al", 0.9776, 0.6375, 0.8727], ["N", 0.5311, 0.1238, 0.9003], ["Zr", 0.3585, 0.5679, 0.8796], ["O", 0.5112, 0.2992, 0.8441], ["O", 0.7555, 0.4117, 0.7619], ["Al", 0.6919, 0.9485, 0.7539], ["Al", 0.8464, 0.0278, 0.6852], ["O", 0.6968, 0.8902, 0.6616], ["Al", 0.5154, 0.8281, 0.9432], ["Zr", 0.5302, 0.755, 0.8164], ["Zr", 0.7389, 0.7242, 0.8644], ["O", 0.2567, 0.3383, 0.7209], ["O", 0.8857, 0.468, 0.8559], ["O", 0.9826, 0.1671, 0.7131], ["Zr", 0.1849, 0.3252, 0.817], ["N", 0.9894, 0.4931, 0.6704], ["O", 0.1477, 0.3358, 0.6696], ["N", 0.234, 0.5846, 0.7297], ["O", 0.5839, 0.7756, 0.7704], ["Zr", 0.827, 0.449, 0.8049], ["O", 0.9497, 0.7802, 0.8635], ["Zr", 0.6223, 0.6236, 0.932], ["N", 0.3354, 0.165, 0.6677], ["N", 0.0029, 0.4814, 0.9566], ["O", 0.0197, 0.6753, 0.7241], ["N", 0.7636, 0.1828, 0.8648], ["Zr", 0.6225, 0.9796, 0.8752], ["O", 0.9881, 0.2133, 0.8369], ["Al", 0.8082, 0.9386, 0.938], ["Al", 0.9633, 0.7974, 0.9386], ["N", 0.1435, 0.8348, 0.9536], ["O", 0.7177, 0.9609, 0.7148], ["N", 0.4864, 0.9917, 0.9563], ["Al", 0.8318, 0.5195, 0.675], ["O", 0.8839, 0.692, 0.6626], ["Zr", 0.3515, 0.5207, 0.6972], ["O", 0.0202, 0.8119, 0.8031], ["N", 0.5141, 0.597, 0.8476], ["N", 0.7153, 0.2422, 0.8055], ["Zr", 0.9884, 0.3348, 0.8734], ["Zr", 0.7958, 0.1164, 0.8153], ["O", 0.2793, 0.8387, 0.9037], ["Al", 0.9834, 0.3241, 0.689], ["Zr", 0.6674, 0.2958, 0.8735], ["Zr", 0.3275, 0.2775, 0.7603], ["O", 0.83, 0.811, 0.916], ["O", 0.6967, 0.3399, 0.9601], ["Al", 0.8475, 0.4882, 0.9397], ["N", 0.5282, 0.6863, 0.7133], ["Al", 0.8722, 0.5057, 0.7332], ["O", 0.5527, 0.9876, 0.7583], ["N", 0.7416, 0.5205, 0.7094], ["Al", 0.8326, 0.7387, 0.7987], ["Zr", 0.1675, 0.6672, 0.6957], ["O", 0.1527, 0.3162, 0.9605], ["Al", 0.5389, 0.4617, 0.8268], ["Zr", 0.664, 0.6336, 0.7348], ["Zr", 0.1712, 0.1594, 0.6961], ["Zr", 0.3669, 0.0303, 0.696], ["Zr", 0.2027, 0.2335, 0.9225], ["N", 0.3337, 0.6959, 0.799], ["O", 0.4954, 0.6984, 0.9135], ["O", 0.4263, 0.785, 0.8629], ["Zr", 0.3308, 0.0108, 0.9298], ["O", 0.1702, 0.834, 0.665], ["O", 0.1925, 0.4495, 0.85], ["N", 0.3368, 0.6656, 0.6686], ["N", 0.3022, 0.9746, 0.8421], ["Zr", 0.0656, 0.8665, 0.7534], ["O", 0.9541, 0.3948, 0.7268], ["Al", 0.3819, 0.1514, 0.8225], ["O", 0.8022, 0.3578, 0.9106], ["O", 0.1153, 0.083, 0.7559], ["Zr", 0.3795, 0.7713, 0.7554], ["O", 0.2105, 0.1518, 0.829], ["O", 0.8268, 0.6356, 0.958], ["O", 0.8546, 0.1787, 0.6668], ["O", 0.1606, 0.5418, 0.8995], ["O", 0.3904, 0.3977, 0.8018], ["O", 0.4751, 0.4671, 0.6691], ["O", 0.1907, 0.0597, 0.8976], ["O", 0.6733, 0.5526, 0.8944], ["Zr", 0.5367, 0.3462, 0.6979], ["O", 0.6763, 0.3721, 0.662], ["Al", 0.2979, 0.8323, 0.8649], ["O", 0.3403, 0.7006, 0.9588], ["Zr", 0.5948, 0.19, 0.7643], ["N", 0.6573, 0.8089, 0.9605], ["O", 0.5063, 0.4851, 0.9604], ["O", 0.5641, 0.1875, 0.7152], ["O", 0.1347, 0.7009, 0.8527], ["N", 0.4252, 0.1778, 0.7827], ["Zr", 0.6668, 0.1616, 0.9361], ["Al", 0.0045, 0.3162, 0.9448], ["Al", 0.0954, 0.4597, 0.7553], ["O", 0.7422, 0.8997, 0.8718], ["O", 0.6827, 0.9853, 0.9206], ["O", 0.4908, 0.9968, 0.665], ["O", 0.7563, 0.814, 0.8205], ["N", 0.2311, 0.8362, 0.7656], ["N", 0.7269, 0.5585, 0.8163], ["Al", 0.0029, 0.1576, 0.7542], ["O", 0.1279, 0.9445, 0.7091], ["N", 0.1263, 0.3264, 0.774], ["Zr", 0.1698, 0.7325, 0.8037], ["O", 0.028, 0.5331, 0.7845], ["Zr", 0.1664, 0.6613, 0.9337], ["Zr", 0.1297, 0.9766, 0.8546], ["Zr", 0.5298, 0.8447, 0.6874], ["N", 0.8413, 0.0723, 0.7745], ["N", 0.024, 0.2429, 0.9086], ["O", 0.3074, 0.1574, 0.9546], ["O", 0.3612, 0.8512, 0.7115]]}, "definitions": "The barrier for holes is the channel's valence edge less the insulator's, and that for electrons is the insulator's conduction edge less the channel's. By our own rule, the glass's valence edge passes over one filled level for every 20 anions, which in oxides usually puts it 0.2 to 0.7 eV under the highest, and with nitrogen can put it further. Its conduction edge passes over up to as many empty levels that are spread over fewer than ten atoms.", "run_times": ["r²SCAN and HSE06 on the channel's crystal (4 atoms): 11 s on 16 vCPUs (Intel Xeon).", "melt, quench and vibrations of the glass with PET-MAD, 6 runs (110 atoms): 2,442 to 2,514 s each on 4 vCPUs (AMD EPYC).", "r²SCAN relaxation of the glass in the DFT code, 6 runs (110 atoms): 165 to 437 s each on 16 vCPUs (AMD EPYC).", "levels of the glass in the DFT code, once with HSE06 and twice with dielectric-dependent PBE0, 6 runs (110 atoms): 210 to 384 s each on 16 vCPUs (AMD EPYC, Intel Xeon).", "melt and quench of the insulator on the channel with PET-MAD, 10 runs (291 atoms): 692 to 2,044 s each on 16 vCPUs (AMD EPYC, Intel Xeon).", "r²SCAN relaxation of the stack in the DFT code, 10 runs (381 atoms): 351 to 694 s each on 16 vCPUs (AMD EPYC, Intel Xeon)."]}